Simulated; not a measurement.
{"property": "binding of a point defect to a dislocation", "host": "BP", "host_structure": "zinc-blende", "dislocation": "30° Shockley partial", "burgers_vector": "1/6⟨112⟩, 1.85 Å long", "line": "⟨110⟩", "glide_plane": "{111}", "core": "B core", "form": "glide set, with its core atoms paired along the line", "defect": "interstitial H", "series": ["Interstitials at the 30° Shockley partial (B core) in BP, by defect", "Interstitial H at the dislocations of BP, by dislocation"], "definition": "The defect's energy in the perfect crystal less that at its best place found at the core, each over the same cell without it, so that a positive value means attraction. The defect is defined by the atoms added and removed, and may take any shape. The main value has the Fermi level at the middle of each method's own gap, and on each side the charge that HSE06 makes stable there, among those found. The cores' own bands keep their filling.", "cell": "A periodic cell of 576 atoms, 12.8 Å long along the line, has two straight dislocations of opposite sign, joined by a ribbon of intrinsic stacking fault. Each lies 15 Å from the nearest other, and the cell was strained to cancel its mean stress, except along the line. The two cores are chemically unlike, and can carry opposite charges, which shifts each one's electrostatic potential. One dislocation takes the defect.", "method": "Plane-wave PAW DFT in our DFT code, at 0 K, with no vibrations or spin–orbit coupling. Every run has a cutoff of 330 eV (the middle of its fade, and below the program's default for many elements) and Gaussian smearing of 0.01 eV. r²SCAN relaxed the structures, at its own lattice. The values in HSE06 and a dielectric-dependent r²SCAN hybrid (11.4% exact exchange, which is 1/ε∞ in r²SCAN) are single points on those. Each supercell's energy follows our DFT code's search for lower electronic states, magnetic ones included. The reference is a perfect supercell of 576 atoms with the same length along the line. Forces are under 0.02 eV/Å, at the k-point (¼, ¼, ¼). Charged cells have Kumagai and Oba's correction, with r²SCAN's static permittivity (a mean of 8.8), and the two cells are aligned by the potential at the atoms farthest from the cores. A charge counts only where our own test finds its carriers bound to the defect, and not spread through the cell or along a core. A carrier that only a hybrid's own relaxation would trap is missed.", "search": "At the core the learned potential PET-MAD made 96 relaxations, from unlike hollows and other places and from random leaps. At each charge of the main search another learned potential relaxed 76 starts. DFT relaxed 7 structures: the lowest of those, and at other charges its own lowest. The perfect crystal was searched likewise, with 15 in DFT.", "known_errors": "This kind of calculation missed its small check against measurements. In Si, r²SCAN binds neutral O 44% and neutral B 90% more strongly than measured, and neutral Au 53% more weakly, though measurements average over sites. A weaker check of sites, mostly against images of nitride alloys, passed with 9 of 10: in eight cases in GaN, AlN and diamond (four from one experiment) r²SCAN puts the solute on the observed side of the core, as its size alone would, and in GaN it picks the dislocation that gathers more Al, but not the one that gathers more Mg. Binding energies in other hosts, and the charge levels, are unchecked. In 15 repeats, a cell with 1.8 times the atoms changed r²SCAN's binding by 0.025 eV (3%) on average, and by up to 0.08 eV (20%) for a charged dopant in GaAs. In 5, a longer line changed it by 0.016 eV (1%) on average. In 29 random cases, two searches from different seeds, one twice as wide and neither with exchanges of atoms, gave main values within 0.05 eV in 25. For a vacancy and an interstitial in SiC they differed by 0.6 and 0.7 eV (19 and 66%). In 6 cases the energy at some charge differed by over 0.1 eV, so the other charges and the levels are less sure. On 67 bindings in 14 semiconductors, r²SCAN in VASP differed by 0.024 eV (2%) on average, and at most by 0.18 eV (43%), for Cu in InP. That leaves out five in which VASP ended in another spin state, and those in which it gave no value. In 58 tests of r²SCAN, PBEsol and RPBE on small cells, these settings gave forces within 0.5% of those at 600 eV with the default cores.", "doubts": ["A charged defect's binding here includes the electrostatic potential of a charged line, which depends on the distance to the other core, and in a real crystal on its screening."], "charge": {"at_the_core": 1, "in_the_perfect_crystal": 0}, "binding_energy_eV": {"r²SCAN": 2.45, "HSE06": 2.55, "dielectric-dependent r²SCAN hybrid": 2.53}, "agreement": "All find attraction. They span 0.10 eV, or 4% of their mean size.", "by_charge": {"+1": {"r²SCAN at the core": "2 B at 1.36 Å, 0.0 μB", "r²SCAN in the perfect crystal": "1 B + 1 P at 1.29–1.47 Å, 0.0 μB", "binding_eV": {"r²SCAN": 2.59, "HSE06": 2.57}}, "0": {"r²SCAN at the core": "changes the other dislocation's bonds, probably by passing carriers to it", "r²SCAN in the perfect crystal": "1 B at 1.24 Å, 1.0 μB"}, "−1": {"r²SCAN at the core": "changes the other dislocation's bonds, probably by passing carriers to it", "r²SCAN in the perfect crystal": "4 P + 6 B at 1.92–2.30 Å, 0.0 μB"}, "−3": {"r²SCAN at the core": "not calculated", "r²SCAN in the perfect crystal": "leaves electrons in a band"}}, "charge_levels": {"about": "Transitions between the charges that count, in eV above the perfect crystal's valence edge, so with no shallow, hydrogen-like ones. HSE06 has only the charges that r²SCAN makes stable, or nearly so, in or near its gap, at the core or in the crystal. The core's are given only within the window in which the clean core stays neutral, as judged by the clean array's bands and by opening a bond to trap two carriers.", "r²SCAN": {"crystal's_gap": 1.42, "in_the_perfect_crystal": {"+1/0": 0.57, "0/−1": 1.01}, "window": [0.15, 1.15], "at_the_core": "none found", "binding_eV_with_the_Fermi_level_at_the_window's_ends": [2.59, 1.87]}, "HSE06": {"crystal's_gap": 1.96, "in_the_perfect_crystal": {"+1/0": 0.96, "0/−1": 1.3}, "window": [0.16, 1.69], "at_the_core": "none found", "binding_eV_with_the_Fermi_level_at_the_window's_ends": [2.57, 1.45]}}, "by_place": {"about": "r²SCAN's binding at each unlike place that it relaxed, with the charge +1 there and in the perfect crystal.", "columns": ["x from the core's middle (Å)", "y", "the clean site's volume (% over the crystal's)", "nearest atoms", "binding (eV)"], "rows": [[0.1, 0.6, -1.2, "2 B at 1.36 Å", 2.59], [0.3, 0.6, 3.0, "1 B at 1.20 Å", 2.04], [0.6, 0.2, 2.9, "1 P + 1 B at 1.46–1.53 Å", 1.16], [-0.7, -2.3, 6.3, "1 B + 1 P at 1.43–1.50 Å", 1.14], [-0.7, -2.3, 4.2, "1 B + 1 P at 1.41–1.51 Å", 1.13]]}, "structures_in_r²SCAN": {"about": "Of the main states. Atoms are given in Å from the guest, with z along the line, and at the core y normal to {111}. The crystal's nearest neighbours are 1.96 Å apart. An interstitial's clean site is the six nearest atoms of the clean cell. A Löwdin charge depends on its basis, and suits only a comparison of the two places.", "clean_core": {"period_ang": 6.42, "in_6.42_ang_of_line": {"rings_of_3_4_5_or_7_atoms": {"5": 3}, "atoms_without_their_four_usual_neighbours": {"B bonded to 1 B and 3 P": 2}}, "shortest_and_longest_bonds_ang": {"B–P": [1.9, 2.07], "B–B": [1.89, 1.89]}, "least_and_greatest_bond_angle_deg": [88, 128]}, "at_the_core": {"ang_from_the_core's_middle": 0.6, "side": "the extra half-plane's (compressed)", "clean_site's_Voronoi_volume_percent_over_the_crystal's": -1.2, "electron's_potential_energy_at_the_clean_site_over_the_far_atoms'_eV": 0.59, "nearest_atoms": "2 B at 1.36 Å", "host_atoms_that_moved_over_0.3_bonds": 0, "Lowdin_charge_e": 0.08, "moment_added_to_the_cell_muB": 0.0, "charge_correction_eV": 0.1, "atoms": ["H 0.00 0.00 0.00", "B -0.03 0.04 -1.36", "B 0.01 0.04 1.36", "P 1.70 -0.81 1.30", "P -1.74 -0.79 -1.30", "P -0.01 1.94 -1.57", "P 0.01 1.94 1.61", "P 1.61 -0.80 -1.92", "P -1.65 -0.79 1.92", "B 2.63 -0.14 -0.29", "B -2.66 -0.13 0.29", "B -0.94 2.58 0.05", "B 1.44 -2.77 1.00", "B -1.50 -2.74 -1.01", "P 2.71 1.85 -0.15", "P -2.73 1.84 0.19", "P -0.49 -3.37 0.69", "B 1.83 2.55 1.49"]}, "in_the_perfect_crystal": {"nearest_atoms": "1 B at 1.24 Å", "host_atoms_that_moved_over_0.3_bonds": 0, "Lowdin_charge_e": 0.03, "moment_added_to_the_cell_muB": 1.0, "guest's_Hirshfeld_moment_muB": 0.04, "relaxation_volume_from_the_cell's_pressure_ang3": 7.1, "atoms": ["H 0.00 0.00 0.00", "B 0.00 -1.24 0.00", "P 0.00 1.57 0.00", "P 0.94 -1.61 1.63", "P -1.88 -1.60 0.00", "P 0.94 -1.60 -1.63", "B 1.89 1.82 0.00", "B -0.95 1.82 1.64", "B -0.95 1.82 -1.64", "B 2.77 -0.88 1.60", "B 2.77 -0.88 -1.60", "B -2.77 -0.88 1.60", "B -2.77 -0.88 -1.60", "B 0.00 -0.88 3.20", "B 0.00 -0.88 -3.20", "P 2.77 1.09 1.60", "P 2.77 1.09 -1.60", "P -2.77 1.09 1.60", "P -2.77 1.09 -1.60", "P 0.00 1.09 3.20", "P 0.00 1.09 -3.20"]}}, "run_times": ["r²SCAN relaxation of the host alone in the dipole's cell, with a search for lower electronic states, in our DFT code (576 atoms): 23 s on one H100.", "a search of a defect's sites and shapes, with the learned potential PET-MAD, 2 runs (576 atoms): 478 to 786 s each on 16 vCPUs (AMD EPYC 9755).", "r²SCAN relaxation of the defect in the dipole's cell, with a search for lower electronic states, in our DFT code, 7 runs (577 atoms): 19 to 83 s each on one H100.", "relaxations with a learned potential, and not DFT, 9 runs (577 atoms): 11 to 30 s each on one shared H100.", "HSE06 single point of the defect in the dipole's cell, with a search for lower electronic states, in our DFT code (577 atoms): 32 s on one H100.", "HSE06 single point of the host alone in the dipole's cell, with a search for lower electronic states, in our DFT code (576 atoms): 33 s on one H100.", "r²SCAN relaxation of carriers that the clean core traps, in the dipole's cell, with a search for lower electronic states, in our DFT code, 2 runs (576 atoms): 23 to 29 s each on one H100.", "dielectric-dependent r²SCAN hybrid single point of the defect in the dipole's cell, with a search for lower electronic states, in our DFT code (577 atoms): 44 s on one H100.", "dielectric-dependent r²SCAN hybrid single point of the host alone in the dipole's cell, with a search for lower electronic states, in our DFT code (576 atoms): 44 s on one H100.", "r²SCAN relaxation of the host alone in the perfect supercell, with a search for lower electronic states, in our DFT code (576 atoms): 20 s on one H100.", "r²SCAN relaxation of the defect in the perfect supercell, with a search for lower electronic states, in our DFT code, 15 runs (577 atoms): 18 to 45 s each on one H100.", "HSE06 single point of the defect in the perfect supercell, with a search for lower electronic states, in our DFT code, 3 runs (577 atoms): 35 to 41 s each on one H100.", "HSE06 single point of the host alone in the perfect supercell, with a search for lower electronic states, in our DFT code (576 atoms): 32 s on one H100.", "dielectric-dependent r²SCAN hybrid single point of the defect in the perfect supercell, with a search for lower electronic states, in our DFT code (577 atoms): 42 s on one H100.", "dielectric-dependent r²SCAN hybrid single point of the host alone in the perfect supercell, with a search for lower electronic states, in our DFT code (576 atoms): 41 s on one H100."]}